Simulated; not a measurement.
{"formula": "BaTiOF4", "space_group": "Pbcm", "property": "elastic stiffness", "method": {"name": "r²SCAN, from the stresses under strains of about 1% with the atoms relaxed, at 0 K", "program": "dft", "known_error": "In our tests of r²SCAN on semiconductors and insulators without moments, the bulk modulus was typically 6% from the measured one (167 crystals), and the shear modulus 4%, mostly too high (57)."}, "notes": ["The constants are the independent ones, in Voigt's notation, with x along a and y in the plane of a and b.", "The first three moduli are a polycrystal's, as Hill's means of Reuss's and Voigt's bounds, and they give the sound speeds and the Debye temperature. The hydrostatic bulk modulus is a single crystal's, in the limit of zero pressure. The minimum conductivity is Cahill's estimate of what vibrations alone would carry in the same solid fully disordered, at high temperature, and isn't the crystal's.", "An elastically stable crystal can still have unstable vibrations.", "The remaining notes are on the crystal's structure and ground state.", "In a wide-gap oxide of Ti, V, Nb, Ta, Mo or W, the gap in r²SCAN is typically 0 to 15% below the measured edge of absorption, by our tests."], "values": {"bulk_modulus_GPa": 60.8, "shear_modulus_GPa": 28.4, "young_modulus_GPa": 73.7, "poisson_ratio": 0.3, "elastically_stable": true, "elastic_constants_GPa": {"C11": 61.8, "C12": 45.3, "C13": 43.8, "C22": 138, "C23": 38.1, "C33": 130, "C44": 34.3, "C55": 23.1, "C66": 26.8}, "density_g_per_cm3": 4.7, "hydrostatic_bulk_modulus_GPa": 56.7, "bulk_modulus_bounds_GPa": [56.7, 64.9], "shear_modulus_bounds_GPa": [26.4, 30.4], "universal_anisotropy_index": 0.89, "bulk_over_shear_modulus": 2.14, "young_moduli_along_x_y_z_GPa": [38.7, 105, 98.6], "linear_compressibilities_along_x_y_z_per_TPa": [12.5, 2.38, 2.8], "longitudinal_sound_speed_km_per_s": 4.58, "transverse_sound_speed_km_per_s": 2.46, "mean_sound_speed_km_per_s": 2.74, "debye_temperature_K": 339, "minimum_lattice_thermal_conductivity_W_per_m_K": 0.91}, "structure": {"cell": {"a": 5.152, "b": 13.741, "c": 5.532}, "sites": [["Ba", "4d", 0.2415, 0.0932, 0.25], ["Ti", "4d", 0.186, 0.8232, 0.25], ["O", "4c", 0.9533, 0.25, 0], ["F", "4d", 0.1023, 0.4134, 0.25], ["F", "4d", 0.4905, 0.2647, 0.25], ["F", "8e", 0.3188, 0.5816, 0.5126]], "relaxed_in": "r²SCAN", "starting_structure": "a measured one from the Crystallography Open Database"}, "ground_state": {"method": "r²SCAN", "program": "dft", "energy_above_hull_meV_per_atom": 0, "magnetic_order": "none"}, "run_times": {"this_property": ["r²SCAN relaxation in a fixed cell for the elastic constants, 7 runs (28 atoms, 60 k-points): from 15 s (4 steps) to 34 s (7 steps) on 16 vCPUs (AMD EPYC), summing to 3.2 min."]}}